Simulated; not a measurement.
{"formula": "Sc4Pd2Ga5", "space_group": "P2/m", "property": "electric field gradients and quadrupole couplings", "method": {"name": "r²SCAN", "program": "our DFT code", "known_error": "In our tests on 74 crystals, 83 quadrupole couplings of various elements lay typically 10% from the measured ones, and within 25% four times in five, though small ones can be far off."}, "notes": ["The gradients are for atoms at rest. Vzz is the tensor's principal value of largest size. A coupling is the size of eQVzz/h, for the isotope's tabulated quadrupole moment Q (Stone, IAEA, INDC(NDS)-0833, 2021). A site's number counts its element's sites in the structure's order.", "The gradient at Pd is what is left of large parts that cancel. In our repeats of gradients over 0.3 × 10²¹ V/m² that passed our other checks, our DFT code's and VASP's sizes differed by over a quarter at 3 of 36 sites of Pd and 12 of 55 of Pt."], "caution": "Some of these results are doubtful; see the notes after them.", "values": {"sites": {"Sc1": {"Vzz_1e21_V_per_m2": 1.31, "asymmetry": 0.8, "isotope": "45Sc", "quadrupole_coupling_size_MHz": 6.98, "highest_NQR_line_MHz": 1.39}, "Sc2": {"Vzz_1e21_V_per_m2": 1.37, "asymmetry": 0.45, "isotope": "45Sc", "quadrupole_coupling_size_MHz": 7.29, "highest_NQR_line_MHz": 1.53}, "Pd": {"Vzz_1e21_V_per_m2": 12.8, "asymmetry": 0.11, "isotope": "105Pd", "quadrupole_coupling_size_MHz": 204, "highest_NQR_line_MHz": 60.9}, "Ga1": {"Vzz_1e21_V_per_m2": -8.32, "asymmetry": 0.26, "Vzz_axis": "at 61° to its shortest bond (to Ga)", "isotope": "69Ga", "quadrupole_coupling_size_MHz": 34.4, "highest_NQR_line_MHz": 17.4}, "Ga2": {"Vzz_1e21_V_per_m2": -7.51, "asymmetry": 0.5, "Vzz_axis": "at 19° to its shortest bond (to Pd)", "isotope": "69Ga", "quadrupole_coupling_size_MHz": 31.1, "highest_NQR_line_MHz": 16.2}, "Ga3": {"Vzz_1e21_V_per_m2": -5.79, "asymmetry": 0.8, "Vzz_axis": "at 32° to its shortest bond (to Pd)", "isotope": "69Ga", "quadrupole_coupling_size_MHz": 23.9, "highest_NQR_line_MHz": 13.2}}}, "structure": {"cell": {"a": 6.906, "b": 3.212, "c": 9.015, "beta": 94.51}, "sites": [["Sc", "2m", 0.243, 0, 0.5574], ["Sc", "2m", 0.3289, 0, 0.1198], ["Pd", "2n", 0.4301, 0.5, 0.3553], ["Ga", "1b", 0, 0.5, 0], ["Ga", "2n", 0.0521, 0.5, 0.3015], ["Ga", "2n", 0.3094, 0.5, 0.8414]], "relaxed_in": "r²SCAN", "starting_structure": "a guess, made by putting other elements into a known structure and scaling its cell"}, "ground_state": {"method": "r²SCAN", "program": "our DFT code", "energy_above_hull_meV_per_atom": 121, "magnetic_order": "none"}, "notes_on_the_results": {"notes": ["By Löwdin's projections, Ga1's p orbital along the axis of Vzz holds 0.91 electrons, and the two across it 0.68 each on average; Ga2's p orbital along the axis of Vzz holds 0.93 electrons, and the two across it 0.74 each on average; Ga3's p orbital along the axis of Vzz holds 0.91 electrons, and the two across it 0.75 each on average. These counts move charge from anions to cations, so they compare only between sites with like neighbours, and to about 0.03 electron. In our tests such counts followed large changes of a gradient, but not always those of about 10%.", "At Sc1, Sc2 and Pd, a coarser mesh of k-points may change the gradient by up to a quarter, or by 0.04 × 10²¹ V/m² where it is small."]}, "run_times": {"this_property": ["Our DFT code, r²SCAN single point with electric field gradients, 2 runs (11 atoms): 16 s (900 k-points) and 17 s (448 k-points) on 16 vCPUs (AMD EPYC).", "Our DFT code, r²SCAN single point (11 atoms, 448 k-points): 11 s on 16 vCPUs (AMD EPYC).", "Together these used 12 vCPU-minutes."]}}